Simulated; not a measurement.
{"fragment": "SiHI2", "formula": "SiHI2", "covered_by": "CO*, 10 in the cell, or 8.6 a nm²", "face": "NiSi(111)", "about": "Part of a network of reactions for the thermal atomic layer deposition of NiSi on itself. The slab was cut from the crystal at rev-vdW-DF2's lattice (a = 5.156, b = 3.364, c = 5.600 Å), and is 8.2 Å thick, with its lowest 57% of atoms held and Ni and Si outermost. In rev-vdW-DF2 it had the lowest surface energy, by only 1 to 3%, of 39 endings of 9 low-index faces that aren't polar, each in its smallest cell, at chemical potentials midway between those of the film's equilibria with its two neighbouring solids. In rev-vdW-DF2's tests of this slab with Cl, CO and an adatom, a finer k-mesh than the energies' moved an energy of adsorption by up to 0.01 eV (0.8%), a wider cell (where the site was the same) by 0.009 eV (0.7%), and more held layers by 0.03 eV (2.3%), where the percentages are of those energies' mean size.", "method": "Plane-wave PAW DFT in our DFT code. rev-vdW-DF2 made the structures and vibrations, from starts that learned potentials proposed, and r²SCAN+rVV10, optB88-vdW and RPBE are single points on those structures. optB88-vdW is close kin to rev-vdW-DF2, so their agreement shows little. RPBE has no dispersion, so it binds large fragments too weakly, to the slab and to each other. A star marks what is adsorbed. Energies are electronic, with no zero-point energy unless they say so. PET-MAD ran with D3 dispersion. The slab is Ni42Si48, with its lowest 51 atoms held, in a cell of 1.16 nm² by 25 Å, with a dipole correction. Its k-mesh is 2×2 shifted for structures and 3×3 shifted for energies, which are extrapolated from a Gaussian smearing of 0.2 eV. Each energy had a search for lower electronic states. rev-vdW-DF2's also tested for a magnet, and the other methods have spin only where it found one. In a bond or a structure the slab's atoms are marked (s) and the layer's (l), and z is from the slab's highest atom under the layer alone. Atoms count as bonded within 1.22 times the sum of their covalent radii plus 0.1 Å, and hollows of different stacking aren't told apart. Wavenumbers are with the slab held still, so by the reduced mass the stretch of a bond to one of its atoms is too low, by up to about half where that atom is much the lighter. The layer is held still too, so the stretch of a heavy atom's bond to one of its light atoms can be several times too low. The layer's copies are spectators, and whatever the equation names is added to them. Every structure has that same count, which stay whole on the slab but are arranged anew, and its energy is taken against the layer alone, as its own search arranged it, which needn't be the lowest way. What is added can squeeze the spectators into the rest of a small cell, which can cost more than on a wide face at this coverage. Only a metal atom that is added, bare or in a complex, may bond to spectators, and not if one of its ligands is their like. Any other bond to one counts as another species, and so as another step. Whether such a layer would form, or last at a process's temperature, isn't tested here.", "the_layer_alone_in_rev-vdW-DF2": {"copies_by_their_bonds": {"C to 1 Ni": 6, "C to 2 Si": 2, "C to 1 Ni and 3 Si; O to 1 Si": 2}, "it_rebuilds_the_face": "It moves atoms of the slab by up to about 0.8 Å."}, "known_errors": ["Against 9 binding energies of H, O and small molecules on Ru, Rh and Ir, derived from measurements, the mean absolute error was 0.33 eV (29% of the mean size) in rev-vdW-DF2, 0.49 (43%) in r²SCAN+rVV10, 0.33 (29%) in optB88-vdW and 0.29 (25%) in RPBE. In rev-vdW-DF2, all of them were too strong. RPBE's error is mostly that of NH₃ and two alkanes, which it binds too weakly or not at all. In rev-vdW-DF2, 7 differences between them of over 0.2 eV (0.61 on average) were 25% off, and 100% had the right sign. So rev-vdW-DF2 missed our pass mark (0.2 eV and 25%, with differences under 50% off and 85% right in sign). Trends between faces are barely tested. No measured case had a halogen, a precursor or a large ligand, or was on Mo or a compound.", "That check is of clean faces. Among spectators only two values were checked, water's binding among O on Ru and CO's barrier to burning among O on Rh (with 0.44 of a layer, against the measured 0.5), and the mean absolute error was 0.18 eV (20% of the mean size) in rev-vdW-DF2, 0.33 (37%) in r²SCAN+rVV10, 0.18 (21%) in optB88-vdW and 0.27 (30%) in RPBE. These are too few for a pass.", "A lower arrangement may exist. A fragment that is no step's reactant has seldom had such a start.", "Of 161 random states and tops on covered faces, a search twice as long from another seed found one lower by over 0.1 eV for 29 (18%), by 1.12 eV at most, and only a higher one for 25. It found one for 1 of the 2 that had none.", "In 14 random cases with no spin in the narrower cells, VASP's r²SCAN+rVV10 gave the saddles' heights over their two ends within 0.008 eV of this program's on average (1.0% of their mean size), and 0.04 eV at worst."], "search": "The learned potential PET-MAD relaxed 118 starts, and then 64 changes to the lowest. Some were set aside, as it bonded to a spectator (14 starts); two spectators came within bonding distance (8 starts); it broke up (2 starts); a spectator rose out of contact with the slab (1 start); one of the slab's atoms left its site (1 start). Another learned potential relaxed the lowest again. DFT relaxed 5 of the proposed structures.", "reaction": "2 HI(g) + SiH4(g) → SiHI2* + 2.5 H2(g)", "its_energy_eV": {"covered": {"r²SCAN+rVV10": -0.97, "optB88-vdW": -1.21, "RPBE": 0.61, "signs": "differ, but only by RPBE's"}, "clean": {"rev-vdW-DF2": -2.79, "r²SCAN+rVV10": -2.93, "optB88-vdW": -2.8, "RPBE": -1.67}}, "rise_from_the_clean_face_eV": {"r²SCAN+rVV10": 1.96, "optB88-vdW": 1.59, "RPBE": 2.27, "signs": "agree"}, "in_rev-vdW-DF2": {"bonded": "Si to 1 Si", "bonded_on_the_clean_face": "Si to 1 Ni; I to 1 Si", "bonds_to_the_slab_Å": {"Si2–Si(s)": [2.37]}, "own_bonds_Å": {"I1–Si2": 2.45, "Si2–H3": 1.49, "Si2–I4": 2.46}, "bader_charge_e": 0.07, "bader_charges_e": {"I1": -0.42, "Si2": 1.53, "H3": -0.61, "I4": -0.43}, "work_function_eV": {"the_layer_alone": 5.61, "with_it": 5.54}, "wavenumbers_cm-1": "33 36 45 50 57 103 250 353 382 637 711 2146", "to_the_nearest_spectators_Å": ["H3–O(l) 2.60", "I1–O(l) 3.21", "I4–O(l) 3.49"]}, "doubts": ["Some of these results are doubtful; see the notes after them."], "notes_on_the_results": {"doubts": ["In rev-vdW-DF2 1 of 5 starts of SiHI2* on the clean face didn't stay as they were. The lowest of those became SiI2* + H*, 0.13 eV below the given state, which may be short-lived."]}, "run_times": ["a search for a fragment's layers with the learned potential PET-MAD (132 atoms): 4,384 s on 16 vCPUs (AMD EPYC).", "anneals by molecular dynamics, and relaxations with a learned potential, and not DFT (110 atoms): 133 s on one shared H100.", "relaxations with a learned potential, and not DFT, 2 runs (110 to 114 atoms): 2 s each on one shared H100.", "rev-vdW-DF2 relaxation of a slab in our DFT code, 10 runs (110 to 114 atoms): 96 to 448 s each on 16 vCPUs (AMD EPYC, Intel Xeon).", "rev-vdW-DF2 single point on a slab in our DFT code, with a search for lower electronic states, 4 runs (110 to 114 atoms): 34 to 464 s each on 16 vCPUs (AMD EPYC, Intel Xeon).", "a search for a fragment's poses with the learned potential PET-MAD (94 atoms): 445 s on 16 vCPUs (AMD EPYC).", "a search for a fragment's poses among spectators with the learned potential PET-MAD (114 atoms): 625 s on 16 vCPUs (Intel Xeon).", "r²SCAN+rVV10 single point on a slab in our DFT code, with a search for lower electronic states, 2 runs (110 to 114 atoms): 168 to 182 s each on 16 vCPUs (AMD EPYC).", "optB88-vdW single point on a slab in our DFT code, with a search for lower electronic states, 2 runs (110 to 114 atoms): 71 to 83 s each on 16 vCPUs (AMD EPYC).", "RPBE single point on a slab in our DFT code, with a search for lower electronic states, 2 runs (110 to 114 atoms): 45 to 111 s each on 16 vCPUs (AMD EPYC, Intel Xeon).", "rev-vdW-DF2 force constants of an adsorbate by finite differences in our DFT code (114 atoms): 404 s on 16 vCPUs (AMD EPYC)."]}